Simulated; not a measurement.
{"formula": "RbNp2F11", "space_group": "Ibam", "property": "relaxed structure and formation energy", "method": {"name": "r²SCAN", "program": "dft", "known_error": "On compounds of Pa to Cm in our tests, with or without rVV10, it missed over 50 measured formation enthalpies by 0.07 to 0.08 eV per atom and 147 volumes by 2.2% on average."}, "notes": ["A learned potential took the relaxation's first steps, and DFT finished it. No distortion of lower symmetry was looked for, except any that an order of spins or orbitals brings, so the crystal may be unstable against one.", "The values with spin–orbit coupling rest on a further run, with no atom moved and the spins started along c. All the others leave it out. With Pa to Cm we haven't tested the coupling's effect on the formation energy against measurement, and it can differ much between functionals and between programs.", "The hull is built from a list of measured and predicted phases of these elements, in the same method. Most of those were relaxed by a learned potential and then loosely by DFT, which in a few left the potential's cell as it was.", "In our tests the cohesive energies of Th to Cm missed by up to 1 eV per atom.", "A label such as F1 counts that element's sites, in the structure's order.", "The formation energy is relative to bcc Rb, α-Np and F₂ molecules.", "A partly filled 5f shell has several states in r²SCAN, and a calculation can end in one that is up to 0.1 eV per atom above the lowest, with another gap and another ranking of the magnetic orders.", "The moments on neptunium are the spins alone, without the orbital moment, which opposes the spin and is usually as large or larger. The real moments on neptunium, and their order, may be quite different, or they may vanish.", "Neptunium has no stable isotope, so this crystal is radioactive.", "With spin–orbit coupling a gap in r²SCAN is usually too narrow, so it needn't be nearer the real one than the gap without.", "r²SCAN can choose the wrong magnetic order, or give one to a crystal that really has none."], "caution": "Some of these results are doubtful; see the notes after them.", "values": {"formation_energy_eV_per_atom": -3.56, "energy_above_hull_meV_per_atom": 3, "cohesive_energy_eV_per_atom": 4.93, "band_gap_eV": 1.31, "gap_is_direct": true, "least_direct_gap_eV": 1.31, "density_g_per_cm3": 4.35, "volume_Å3_per_atom": 20.96, "magnetic_order": "antiferromagnetic", "kind_of_order_is_decided_in_this_method": true, "net_moment_μB_per_formula_unit": 0.0, "formation_energy_with_spin_orbit_eV_per_atom": -3.586, "band_gap_with_spin_orbit_eV": 1.17, "dimensions_of_bonding": 3, "is_polar": false, "nearest_neighbours_Å": {"Np–F": 2.04, "Rb–F": 2.82}, "neighbours": {"Rb": "8 F (4 at 2.82 and 4 at 2.91 Å) [distorted RbF₈ square antiprism]", "Np": "7 F at 2.04 to 2.44 Å", "F1": "2 Np at 2.28 Å (180° apart)", "F2": "2 Np at 2.16 and 2.44 Å (157° apart)", "F3": "1 Np at 2.04 Å and 1 Rb at 2.82 Å", "F4": "1 Np at 2.04 Å and 1 Rb at 2.91 Å"}, "lowest_mixture_of_other_formulas": [{"formula": "RbNpF6", "space_group": "R-3", "share_of_atoms": 0.457, "formation_energy_eV_per_atom": -3.54, "structure_is_from": "Alexandria"}, {"formula": "NpF6", "space_group": "Pnma", "share_of_atoms": 0.3, "formation_energy_eV_per_atom": -3.303, "structure_is_from": "the Materials Project"}, {"formula": "RbNp3F13", "space_group": "Pmc2_1", "share_of_atoms": 0.243, "formation_energy_eV_per_atom": -3.928, "structure_is_by_analogy": true}], "energy_above_that_mixture_meV_per_atom": 3}, "structure": {"cell": {"a": 8.525, "b": 10.617, "c": 12.969}, "sites": [["Rb", "4a", 0, 0, 0.25], ["Np", "8j", 0.1441, 0.3192, 0], ["F", "4d", 0.5, 0, 0], ["F", "8j", 0.139, 0.7139, 0], ["F", "16k", 0.0867, 0.1964, 0.1151], ["F", "16k", 0.2514, 0.0754, 0.388]], "relaxed_in": "r²SCAN", "before_relaxation": {"source": "a calculated one from the Alexandria database", "space_group": "Ibam", "cell": {"a": 9.795, "b": 10.257, "c": 12.231}, "sites": [["Rb", "4a", 0, 0, 0.25], ["Np", "8j", 0.1551, 0.3381, 0], ["F", "4d", 0.5, 0, 0], ["F", "8j", 0.1974, 0.696, 0], ["F", "16k", 0.0556, 0.2354, 0.1201], ["F", "16k", 0.2378, 0.0643, 0.381]]}}, "notes_on_the_results": {"notes": ["The crystal's relaxation moved far from the starting structure.", "Through its 7 F, Np shares corners with 3 Np. That count leaves out Rb.", "Another structure of this formula, one from Alexandria in space group Ibam too but with its atoms arranged differently, lies 18 meV per atom above the crystal.", "The band gap is direct, at Γ. The conduction bands are as low at the zone-boundary point k = (0, 0, 1), to within 0.01 eV. r²SCAN puts the filled 5f levels of neptunium too high and the empty ones too low, so the real gap may be much wider than r²SCAN's, as it was by 1.5 to 2 eV in our tests of three dioxides. Here k is in the reciprocal axes of the conventional cell."]}, "run_times": {"relaxation_and_ground_state": ["The learned potential PET-OMat, first guess at the structure, which DFT may not use (28 atoms): 11 s on 4 vCPUs (AMD EPYC).", "r²SCAN single point, 2 runs (28 atoms): 19 s (3×3×3 k-mesh, light settings) and 43 s (16 k-points, spin-polarised) on 4 vCPUs (AMD EPYC).", "r²SCAN single point, 32 runs (spin-polarised): from 14 s (28 atoms, 3×3×3 k-mesh, light settings) to 4.3 min (28 atoms, 72 k-points, light settings) on 16 vCPUs, summing to 42 min.", "r²SCAN relaxation, 2 runs (28 atoms, spin-polarised): 3.3 min (3×3×3 k-mesh, 15 steps) and 11 min (16 k-points, 30 steps) on 16 vCPUs.", "r²SCAN single point with band energies, 3 runs (28 atoms, spin-polarised): from 44 s (16 k-points, bands at 7 k-points) to 79 s (72 k-points, bands at 35 k-points) on 16 vCPUs, summing to 3.3 min.", "r²SCAN+SOC single point with band energies, 2 runs (28 atoms, 16 k-points): 5.9 min (bands at 7 k-points) and 50 min (with a search for the band edges over many further k-points) on 16 vCPUs (Intel Xeon).", "Together these used 31 vCPU-hours."]}}